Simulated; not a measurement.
{"property": "capture of carriers at a defect's level", "host": "Hf₀.₅Zr₀.₅O₂ in hafnia's polar orthorhombic form, with Hf and Zr in alternate (001) planes", "formula": "HfZrO4", "space_group": "Pc", "defect": "C on a site of O next to a vacancy of O", "symbol": "C_O–v_O", "level": "(+2/+1)", "lies_on": "site 1 of O's 4 kinds (1 Hf and 2 Zr at a mean 2.11 Å in the crystal) and site 2 of O's 4 kinds (2 Hf and 1 Zr at a mean 2.11 Å in the crystal)", "method": "Every value is calculated by DFT, and not measured, in our plane-wave PAW DFT code. Each is under its method's name: the screened hybrid HSE06; DD-r²SCAN, which is r²SCAN with a share of 1/ε∞ = 0.205 of unscreened exact exchange; the middle-range hybrid HISS; or plain r²SCAN, whose gap is too narrow. The cell has 144 sites, on r²SCAN's lattice, with one mean-value k-point and smooth cutoffs centred on 510 eV (HSE06 and HISS) and 540 eV (DD-r²SCAN and r²SCAN). Each charge's start came from a search of many sites, shapes and spins in r²SCAN and HSE06, on an earlier build. HSE06 relaxed those starts. To find two states that a downhill path joins, one charge's structure is then given the other charge and relaxed. Each method relaxed both states at those spins, and followed each along the line through the minima, with closed shells kept unpolarised. Lower electronic states were searched for at both minima's structures, and not at the other points. The points take a looser SCF tolerance than the default, which moved a test's energy by under 0.2 meV. Where the carrier leaves its orbital on the defect, the difference of the two curves is extended as a straight line. Levels have Kumagai and Oba's correction (Phys. Rev. B 89, 195205), and count from that method's own band edges. The ions beyond the cell are added, as a second vibration that a point charge displaces, to the relaxation energies, Huang–Rhys factors, light, barriers and cross-sections. Cross-sections follow Alkauskas, Yan and Van de Walle (Phys. Rev. B 90, 075202), on each method's anharmonic curves. All take HSE06's electron–phonon coupling with the bands within 26 meV of the edge, uncorrected for the cell's charge, and a point charge's Sommerfeld factor at HSE06's harmonic mean mass. That analysis is by our own code. There is no spin–orbit coupling, dispersion term, vibrational entropy or narrowing of the gap by vibrations.", "lab_check": {"result": "This kind missed most of the marks that were set before it was compared with measurements. Only its levels passed. The figures are HSE06's, mostly for Si, Ge and GaN, and no gate oxide or silicon nitride was checked.", "levels": "Passed in HSE06 and DD-r²SCAN, and missed in the other two. 55 of 57 were found, and missed by 0.13 eV on average (10% of the gap), and by up to 0.67. DD-r²SCAN's missed by 0.13, HISS's by 0.18 and r²SCAN's by 0.28. Differences within a host missed by 0.14 eV, which is 90% of their mean size, though those over 0.2 eV had the right sign in 93% of pairs. The only three in oxides (Ga₂O₃ and ZnO) were all about 0.4 eV too shallow (34 to 71% of their depth). HSE06's gaps of GaN and AlN are 8% too narrow, and the other hybrids' 5 to 16% too wide. Oxides' gaps may be further off.", "relaxation_energies": "Missed. 20 were too large by 0.17 eV on average (53% of the measured mean), as an offset and not a factor, and the other hybrids' were larger still. In GaN about 0.07 eV of that comes from how the measured ones are defined. Changes within a host were good to 28%, and those over 0.1 eV had the right sign in 96% of pairs. Ten phonon energies were 37% too low, largely as they leave out the ions beyond the cell.", "light": "Missed. All 16 energies were too low, by 0.45 eV on average (17%; DD-r²SCAN's missed by 12% and HISS's by 11%) and by up to 1.3 in ZnO, though changes over 0.2 eV within a host all had the right sign. Ten widths in GaN were within 11% on average, but their order was unreliable.", "cross_sections": "Missed badly. 30 of 44 got a value. The 16 that release under three times their relaxation energy were off by a median factor of 10, and by up to 10⁵. The other 14 were off by a median factor of about 6,000, and by up to 10¹⁰ or more, nearly all too low, as were all 7 at attractive centres.", "barriers": "Missed. The cross-sections' own had a value for only 11, which missed by 0.02 eV on average, or as much as their size. Of the 16 classical barriers on the curves, 8 were under 0.1 eV, and the rest were 0.12 to 2.3 eV. So a high barrier or a small cross-section here doesn't show that the real capture is slow."}, "known_error": "A random sample, of 69 levels of 25 defects, was repeated in HSE06 in a cell about twice as large, at one k-point. In gaps over 2 eV the levels moved by 0.3% of the gap on average, the relaxation energies by 1.5% of their mean and the barriers by 5% of theirs. In narrower gaps those were 1.3%, 7% and 27%, the last mostly in a few cases. Cross-sections typically moved under twofold, but at worst by over 10⁵ (in Ge). By the later, fuller set of those repeats, about one in nine distances between the minima, and one in seven Huang–Rhys factors, moved by 10% or more. Searching 26 crossings in all coordinates changed their barriers by about 20% of their mean, and lowered 5 by over 0.1 eV. In a small cell, VASP's HSE06 repeated 172 sums of the two relaxation energies to 0.3% of their mean in the wider gaps, and to 0.5% in the narrower. In one more it ended in another electronic state, and was 55% higher. A barrier that rests on an extended curve is rough. Searching 61 defects again, with three times the random moves, found a lower state at 7 of their 183 stable charges (4%).", "definitions": "Q is the mass-weighted distance along the straight line from the higher charge's minimum (x = 0) to the lower's (x = 1). A charge's relaxation energy is its energy at the other's structure above its own minimum. Its phonon energy is from the cell's curvature along Q about that minimum, and its Huang–Rhys factor counts the phonons in its relaxation. A barrier on the curves is the least classical energy at which the two states meet, with the carrier at its band's edge. Tunnelling or a crossing off the line can make a real activation energy far lower, and a repulsive centre's field adds to it. Marcus's is (released − λ)²/4λ, for the mean relaxation energy λ, where the two are within twofold. A capture is inverted if it releases more than the final charge's relaxation energy. Light's energies are vertical ones, between the level and that band's edge. They're given where they lie in the gap and both charges keep the carrier on the defect, and don't show that it glows. A width is at half height, for a Gaussian. It takes one vibration along the line for all those in the cell, and so is narrower than they would give wherever soft and stiff ones both take part. A cross-section is for direct capture by many phonons alone, into one final structure, and is the coefficient over √(3kT/m), with the density-of-states mass. It leaves out capture through excited or hydrogen-like states, other vibrations, Auger capture and light, so a real one can be far larger. The carrier is taken to be in its band, though many oxides trap holes by themselves. A host's atom between the sites, with an empty site beside it, has sometimes just swung aside by about 1 Å, with its bonds whole. A small v is a vacancy.", "notes_with_values_in_HSE06_unless_they_name_another_method": ["In this host HSE06 traps a hole with no defect, about 0.35 eV from its band's edge. So a defect binds one only by as much as its level is deeper than that.", "Some of these results are doubtful; see the notes after them."], "band_gap_eV": {"HSE06": 5.62, "DD-r²SCAN": 6.33, "HISS": 6.49, "r²SCAN": 4.47}, "level_above_valence_band_eV": {"HSE06": 4.44, "DD-r²SCAN": 4.78, "HISS": 5.1, "r²SCAN": 3.58}, "distance_between_the_minima_u½Å": {"HSE06": 2.77, "DD-r²SCAN": 2.81, "HISS": 2.86, "r²SCAN": 2.7}, "longest_move_of_an_atom_Å": {"HSE06": 0.23, "DD-r²SCAN": 0.23, "HISS": 0.23, "r²SCAN": 0.23}, "part_of_each_relaxation_energy_from_ions_beyond_the_cell_eV": 0.29, "states": [{"charge": 2, "net_spin_μB": 0, "structure_in_HSE06": "One C lies between the sites, with 1 O at 1.54 Å, 1 Zr at 2.16 Å and 2 Hf at 2.17 to 2.31 Å. A 3-fold site of O is empty, 1.52 Å from the C. A 3-fold site of O is empty, 1.76 Å from the C. The two empty sites are 2.97 Å apart.", "relaxation_energy_eV": {"HSE06": 1.09, "DD-r²SCAN": 1.13, "HISS": 1.19, "r²SCAN": 1.02}, "phonon_energy_meV": {"HSE06": 29, "DD-r²SCAN": 30, "HISS": 30, "r²SCAN": 29}, "Huang_Rhys_factor": {"HSE06": 31.0, "DD-r²SCAN": 32.0, "HISS": 33.0, "r²SCAN": 29.0}}, {"charge": 1, "net_spin_μB": 1, "structure_in_HSE06": "One C lies between the sites, with 1 O at 1.56 Å, 2 Hf at 2.17 to 2.21 Å and 1 Zr at 2.20 Å. A 3-fold site of O is empty, 1.32 Å from the C. A 3-fold site of O is empty, 1.95 Å from the C. The two empty sites are 2.97 Å apart.", "relaxation_energy_eV": {"HSE06": 0.99, "DD-r²SCAN": 1.07, "HISS": 1.11, "r²SCAN": 0.89}, "phonon_energy_meV": {"HSE06": 30, "DD-r²SCAN": 30, "HISS": 31, "r²SCAN": 29}, "Huang_Rhys_factor": {"HSE06": 27.0, "DD-r²SCAN": 29.0, "HISS": 30.0, "r²SCAN": 24.0}}], "electron_capture": {"reaction": "C_O–v_O(+2) + e⁻ → C_O–v_O(+1)", "centre": "attractive", "energy_released_eV": {"HSE06": 1.18, "DD-r²SCAN": 1.55, "HISS": 1.4, "r²SCAN": 0.88}, "barrier_rests_on_an_extended_curve_in": "HSE06, DD-r²SCAN, HISS and r²SCAN", "barrier_on_the_curves_eV": {"HSE06": 0.01, "DD-r²SCAN": 0.07, "HISS": 0.01, "r²SCAN": 0.0}, "Marcus's_barrier_eV": {"HSE06": 0.0, "DD-r²SCAN": 0.05, "HISS": 0.01, "r²SCAN": 0.0}, "emitted_light_eV": {"HSE06": 0.19, "DD-r²SCAN": 0.48, "HISS": 0.28}, "absorbed_light_that_frees_the_carrier_eV": {"HSE06": 2.26, "DD-r²SCAN": 2.68, "HISS": 2.58, "r²SCAN": 1.9}, "doubts_on_the_cross_section": "A value over 2.4e-14 cm² passes what s-wave scattering allows at 300 K, so it only shows that the capture is very fast.", "direct_multiphonon_cross_section_at_300_K_cm²": {"HSE06": 3.3e-14, "DD-r²SCAN": 7.8e-15, "HISS": 2.7e-14, "r²SCAN": 3.4e-14}, "its_range_among_the_hybrids_in_decades": 0.6, "in_HSE06": {"coupling_eV_per_u½Å": 0.0095, "coupling_taken_at": "C_O–v_O(+1)", "Sommerfeld_factor_at_300_K": 18.0, "coefficient_at_300_K_cm³_per_s": 2.9e-07, "cross_section_cm²": {"150 K": 6.9e-14, "450 K": 2e-14}, "its_activation_energy_near_300_K_eV": -0.03}}, "hole_capture": {"reaction": "C_O–v_O(+1) + h⁺ → C_O–v_O(+2)", "centre": "repulsive", "energy_released_eV": {"HSE06": 4.44, "DD-r²SCAN": 4.78, "HISS": 5.1, "r²SCAN": 3.58}, "barrier_on_the_curves_eV": {"HSE06": "over 2.5", "DD-r²SCAN": "over 2.5", "HISS": "over 2.5"}, "Marcus's_barrier_eV": {"HSE06": "over 2.5", "DD-r²SCAN": "over 2.5", "HISS": "over 2.5", "r²SCAN": 1.81}, "emitted_light_eV": {"HSE06": 3.35, "DD-r²SCAN": 3.65, "HISS": 3.91, "r²SCAN": 2.56}, "its_width_at_0_K_eV": {"HSE06": 0.51, "DD-r²SCAN": 0.52, "HISS": 0.53, "r²SCAN": 0.5}, "absorbed_light_that_frees_the_carrier_eV": {"HSE06": 5.43, "DD-r²SCAN": 5.85, "HISS": 6.21}, "doubts_on_the_cross_section": "In HSE06 the capture releases over three times its relaxation energy, where one vibration gives far too little, and other routes usually take over.", "direct_multiphonon_cross_section_at_300_K_cm²": {"HSE06": "under 1e-24", "DD-r²SCAN": "under 1e-24", "HISS": "under 1e-24", "r²SCAN": "under 1e-24"}, "in_HSE06": {"coupling_eV_per_u½Å": 0.014, "coupling_taken_at": "C_O–v_O(+1)", "Sommerfeld_factor_at_300_K": 0.016}}, "agreement_between_methods": {"the_level_lies": {"in the gap's upper half": "HSE06, DD-r²SCAN, HISS and r²SCAN"}, "the_lower_barrier_on_the_curves_is": {"the electron's": "HSE06, DD-r²SCAN, HISS and r²SCAN"}, "the_electron's_capture_is": {"inverted": "HSE06, DD-r²SCAN and HISS", "not inverted": "r²SCAN"}, "the_hole's_capture_is": {"inverted": "HSE06, DD-r²SCAN, HISS and r²SCAN"}, "range_of_λ_among_the_hybrids_as_percent_of_its_mean": 10}, "atoms_in_HSE06": {"orbital_that_takes_the_carrier": "By Löwdin's projections at x = 0.5 and one k-point, which can make like atoms differ, it has 32% on Zr3 (mostly d), 22% on Zr1 (mostly d) and 8% on Hf1 (mostly d), and 4% on the half of the atoms that is furthest from the defect.", "bonds_and_near_distances_that_change_most_Å_from_+2_to_+1": ["Zr3–Zr1 4.070 → 3.877", "Zr1–Hf1 4.022 → 3.848", "Zr3–Hf1 3.633 → 3.509", "Hf2–C1 2.314 → 2.214", "Zr3–O13 2.991 → 3.086", "O9–Zr1 2.150 → 2.227", "O10–Zr1 2.165 → 2.226", "Zr3–O11 2.228 → 2.289", "Zr3–O12 2.000 → 2.060"], "shortest_distances_between_a_vacancy's_neighbours_Å": ["Zr–Hf 3.63 → 3.51 (3.42 in the perfect crystal)", "Zr–Hf 3.64 → 3.62 (3.43 in the perfect crystal)", "Zr–Hf 4.02 → 3.85 (3.72 in the perfect crystal)", "Zr–Zr 4.07 → 3.88 (3.76 in the perfect crystal)", "Hf–Hf 3.97 → 4.02 (3.77 in the perfect crystal)", "Zr–Hf 4.00 → 4.04 (3.72 in the perfect crystal)"], "columns": "atom | place at x = 0, in Å from the defect's middle | move to x = 1, in Å | moments at x = 0 and 1, in μB | Bader charges likewise", "nearest_atoms": ["C1 | -0.39 -0.20 0.17 | -0.07 -0.06 -0.19 | 0.00 0.04 | -1.06 -1.10", "O1 | -1.61 -0.18 1.09 | 0.00 0.01 -0.07 | 0.00 0.00 | -1.23 -1.23", "Zr1 | 0.01 -1.43 1.90 | 0.03 0.12 -0.05 | 0.00 0.22 | 2.55 2.43", "Hf1 | 0.37 1.65 -0.66 | 0.03 -0.02 0.06 | 0.00 0.09 | 2.62 2.59", "Hf2 | -2.27 -1.31 -0.58 | -0.03 -0.03 -0.03 | 0.00 0.03 | 2.67 2.64", "Zr2 | 0.14 -1.34 -3.31 | -0.02 0.00 0.00 | 0.00 0.00 | 2.71 2.71", "O2 | 1.65 2.61 0.65 | 0.01 0.11 0.00 | 0.00 0.03 | -1.40 -1.42", "Zr3 | 2.83 1.50 2.01 | -0.08 -0.05 -0.01 | 0.00 0.30 | 2.71 2.41", "O3 | -1.16 -2.46 -1.92 | -0.01 -0.04 -0.03 | 0.00 0.00 | -1.40 -1.40", "O4 | 1.92 0.40 -1.39 | 0.05 0.02 0.03 | 0.00 0.00 | -1.39 -1.39", "O5 | 3.39 -0.21 1.13 | 0.04 -0.03 0.03 | 0.00 0.01 | -1.38 -1.38", "O6 | -3.06 0.39 -1.38 | -0.05 -0.01 -0.02 | 0.00 0.00 | -1.39 -1.39", "O7 | 2.04 0.38 3.58 | 0.10 0.07 0.19 | 0.00 0.04 | -1.39 -1.40", "O8 | -1.66 -0.28 -3.84 | -0.01 -0.01 0.00 | 0.00 0.00 | -1.38 -1.38", "O9 | -1.10 -2.81 0.68 | -0.01 0.00 -0.02 | 0.00 0.01 | -1.38 -1.38", "O10 | -1.23 -2.64 3.19 | 0.03 0.04 -0.03 | 0.00 0.00 | -1.38 -1.38", "O11 | 4.32 2.46 0.66 | -0.02 0.00 -0.01 | 0.00 0.00 | -1.39 -1.38", "O12 | 4.08 2.48 3.22 | -0.02 -0.01 0.00 | 0.00 0.01 | -1.36 -1.37", "O13 | 4.68 -0.18 3.65 | 0.04 -0.04 0.03 | 0.00 0.00 | -1.39 -1.38"]}, "curves_in_HSE06": {"columns": "x | Q in u½Å | the cell's energy in eV above its own minimum, of C_O–v_O(+2) | of C_O–v_O(+1). Brackets mark a point that the curve leaves out, as one charge's electrons are changing their state there or before it, and a dash one that wasn't obtained.", "points": ["-1.81 | -5.02 | 2.600 | –", "-1.33 | -3.68 | 1.400 | –", "-0.87 | -2.41 | 0.599 | –", "-0.42 | -1.16 | 0.140 | (0.859)", "0.00 | 0.00 | 0.000 | (0.704)", "0.25 | 0.69 | 0.050 | 0.429", "0.50 | 1.39 | 0.200 | 0.197", "0.75 | 2.08 | 0.451 | 0.050", "1.00 | 2.77 | 0.801 | 0.000", "1.42 | 3.94 | 1.613 | 0.147", "1.84 | 5.12 | 2.718 | 0.605", "2.28 | 6.32 | 4.130 | 1.402", "2.73 | 7.59 | 5.909 | 2.599"]}, "host_crystal": {"primitive_cell_Å": ["0.0000 5.0511 0.0000", "-0.0077 0.0000 5.0781", "5.2654 0.0000 -0.0080"], "supercell_matrix": [[-2, 1, -1], [1, -2, -1], [-1, -2, 1]], "nearest_image_Å": 12.5, "means_over_directions_in_r²SCAN": {"optical_permittivity": 4.88, "static_permittivity": 23.6, "mean_longitudinal_optical_phonon_meV": 83}, "masses_of_one_band_and_valley_in_HSE06": {"electron": {"density_of_states": 1.8, "harmonic_mean": 1.8}, "hole": {"density_of_states": 2.5, "harmonic_mean": 1.7}}}, "notes_on_the_results": {"notes_with_values_in_HSE06_unless_they_name_another_method": ["In C_O–v_O(+2), C has left its site.", "This C_O–v_O(+1) lies 1.11 eV above the lowest that was found at that charge, which lies on site 3 of O's 4 kinds (2 Hf and 2 Zr at a mean 2.19 Å in the crystal) and site 4 of O's 4 kinds (2 Hf and 2 Zr at a mean 2.19 Å in the crystal). The level between the two charges' lowest states, which needs a change of site, is at 3.33 eV from the valence band's edge.", "In C_O–v_O(+1), C has left its site.", "C_O–v_O(+1) is never the lowest charge (a negative U), by at least 0.37 eV: +2 and 0 are equal at 2.96 eV from the valence band's edge, though their lowest states and its own aren't all on one kind of site.", "In HSE06, HISS and r²SCAN the carrier changes its orbital on the defect between the minima. The curves keep to one orbital, so barriers beyond that change are less sure."]}, "run_times": ["HSE06 relaxation and search for lower electronic states in our DFT code, 4 runs (143 atoms): 28 to 49 s each on one H100.", "HSE06 in our DFT code: both charges' relaxations, the points of both curves, and the searches for lower electronic states (143 atoms): 221 s on one H100.", "HSE06 relaxation of the perfect supercell, and band edges in the primitive cell, in our DFT code (144 atoms): 24 s on one H200.", "HSE06 electron–phonon couplings with the band edges in our DFT code (143 atoms): 134 s on one H100.", "DD-r²SCAN in our DFT code: both charges' relaxations, the points of both curves, and the searches for lower electronic states (143 atoms): 308 s on one H100.", "DD-r²SCAN relaxation of the perfect supercell, and band edges in the primitive cell, in our DFT code (144 atoms): 24 s on one H200.", "HISS in our DFT code: both charges' relaxations, the points of both curves, and the searches for lower electronic states (143 atoms): 361 s on one H100.", "HISS relaxation of the perfect supercell, and band edges in the primitive cell, in our DFT code (144 atoms): 34 s on one H200.", "r²SCAN in our DFT code: both charges' relaxations, the points of both curves, and the searches for lower electronic states (143 atoms): 1,131 s on 32 vCPUs (Intel Xeon 6975P-C).", "r²SCAN relaxation of the perfect supercell, and band edges in the primitive cell, in our DFT code (144 atoms): 17 s on 32 vCPUs (AMD EPYC)."]}